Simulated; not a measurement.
{"formula": "Zn2(HPO3)2·5H2O", "space_group": "P-1", "property": "relaxed structure and formation energy", "method": {"name": "r²SCAN", "program": "dft", "known_error": "On oxides and halides in our tests, it missed measured formation enthalpies by 0.07 eV per atom and volumes by 1% on average. Its competing phases and elements may have used any of our builds. Put on one zero, their energies agreed within 0.13 meV per atom in nine of ten, but about one magnetic run in fifty ended in another state."}, "notes": ["DFT took every step of the relaxation. No distortion of lower symmetry was looked for, except any that an order of spins or orbitals brings, so the crystal may be unstable against one.", "The hull is built from a list of measured and predicted phases of these elements, in the same method. Most of those were relaxed by a learned potential and then loosely by DFT, which in a few left the potential's cell as it was.", "The formation energy leaves out zero-point energy, which matters with so much hydrogen.", "A label such as Zn1 counts that element's sites, in the structure's order.", "The formation energy is relative to hcp Zn, H₂ molecules, black P (measured enthalpies usually start from red P or else from white P, which lies higher) and O₂ molecules.", "Our list of phases has no other structure of this formula, so none was compared.", "The gap in r²SCAN is typically 20 to 30% too narrow, by our tests."], "structure": {"cell": {"a": 7.474, "b": 7.585, "c": 9.42, "alpha": 88.95, "beta": 89.93, "gamma": 85.75}, "sites": [["Zn", "1a", 0, 0, 0], ["Zn", "1h", 0.5, 0.5, 0.5], ["Zn", "2i", -0.0023, 0.4998, 0.2496], ["H", "2i", 0.0393, 0.0843, 0.2595], ["H", "2i", 0.0301, 0.879, 0.2728], ["H", "2i", 0.2316, 0.1124, 0.4813], ["H", "2i", 0.2397, 0.2333, 0.9475], ["H", "2i", 0.2443, 0.7376, 0.6046], ["H", "2i", 0.3399, 0.0556, 0.9004], ["H", "2i", 0.4036, 0.6623, 0.978], ["H", "2i", 0.4052, 0.398, 0.7613], ["H", "2i", 0.3877, 0.0493, 0.1619], ["H", "2i", 0.387, 0.6015, 0.2489], ["H", "2i", 0.425, 0.8116, 0.658], ["H", "2i", 0.468, 0.9044, 0.2663], ["P", "2i", 0.1375, 0.2794, 0.4864], ["P", "2i", 0.2287, 0.6061, 0.9872], ["O", "2i", 0.0053, 0.7187, 0.6333], ["O", "2i", 0.0535, 0.2892, 0.6344], ["O", "2i", 0.0779, 0.9731, 0.2139], ["O", "2i", 0.094, 0.7562, 0.9479], ["O", "2i", 0.2184, 0.4587, 0.8767], ["O", "2i", 0.2137, 0.5341, 0.1395], ["O", "2i", 0.2586, 0.1076, 0.9733], ["O", "2i", 0.2601, 0.424, 0.4538], ["O", "2i", 0.3741, 0.7319, 0.5915], ["O", "2i", 0.4917, 0.0175, 0.2218], ["O", "2i", 0.4921, 0.6436, 0.2971]], "relaxed_in": "r²SCAN", "before_relaxation": {"source": "a measured one from the Crystallography Open Database", "space_group": "P-1", "cell": {"a": 7.554, "b": 7.67, "c": 9.454, "alpha": 88.54, "beta": 89.17, "gamma": 87.1}, "sites": [["Zn", "1a", 0, 0, 0], ["Zn", "1h", 0.5, 0.5, 0.5], ["Zn", "2i", 0.0014, 0.4985, 0.25], ["H", "2i", 0.034, 0.066, 0.254], ["H", "2i", 0.04, 0.898, 0.262], ["H", "2i", 0.21, 0.121, 0.497], ["H", "2i", 0.232, 0.209, 0.95], ["H", "2i", 0.266, 0.744, 0.591], ["H", "2i", 0.323, 0.066, 0.89], ["H", "2i", 0.386, 0.668, 0.974], ["H", "2i", 0.408, 0.423, 0.758], ["H", "2i", 0.418, 0.023, 0.177], ["H", "2i", 0.419, 0.582, 0.259], ["H", "2i", 0.436, 0.812, 0.622], ["H", "2i", 0.469, 0.938, 0.296], ["P", "2i", 0.1313, 0.2784, 0.4908], ["P", "2i", 0.2267, 0.6137, 0.9856], ["O", "2i", 0.0024, 0.7175, 0.6317], ["O", "2i", 0.0395, 0.2941, 0.635], ["O", "2i", 0.0833, 0.9804, 0.2133], ["O", "2i", 0.0972, 0.7619, 0.954], ["O", "2i", 0.2118, 0.4731, 0.873], ["O", "2i", 0.2129, 0.5362, 0.1348], ["O", "2i", 0.2529, 0.1138, 0.9598], ["O", "2i", 0.2631, 0.414, 0.4613], ["O", "2i", 0.3718, 0.7383, 0.5772], ["O", "2i", 0.4865, 0.0061, 0.2419], ["O", "2i", 0.4972, 0.621, 0.2946]]}}, "values": {"formation_energy_eV_per_atom": -1.354, "energy_above_hull_meV_per_atom": 10, "cohesive_energy_eV_per_atom": 3.91, "band_gap_eV": 5.73, "gap_is_direct": false, "least_direct_gap_eV": 5.77, "density_g_per_cm3": 2.38, "volume_Å3_per_atom": 9.86, "magnetic_order": "none", "dimensions_of_bonding": 3, "is_polar": false, "nearest_neighbours_Å": {"H–O": 0.97, "H–P": 1.4, "P–O": 1.5, "Zn–O": 1.95}, "neighbours": {"Zn1 and Zn2": "6 O at 1.98 to 2.18 Å [ZnO₆ octahedron, uneven bonds, angles 84 to 96°]", "Zn3": "4 O at 1.95 to 2.01 Å [ZnO₄ tetrahedron, angles 96 to 117°]", "H1, H4, H5, H6, H8, H10, H11 and H12": "1 O at 0.97 to 0.98 Å, facing 1 O at 1.77 to 1.99 Å (O–H···O 157 to 176°)", "H2": "1 O at 0.98 Å, facing 1 O at 1.69 Å (O–H···O 177°)", "H3 and H7": "1 P at 1.40 to 1.41 Å", "H9": "1 O at 0.97 Å, facing 1 O at 2.05 Å (O–H···O 155°)", "P1 and P2": "1 H at 1.40 to 1.41 Å and 3 O at 1.50 to 1.55 Å", "O1, O2, O4, O5, O6 and O8": "1 P at 1.50 to 1.55 Å and 1 Zn at 1.95 to 2.01 Å (P–O–Zn 111 to 144°)", "O3, O7, O9 and O11": "2 H at 0.97 to 0.98 Å (105 to 109° apart) and 1 Zn at 2.10 to 2.18 Å", "O10": "2 H at 0.97 and 0.98 Å (105° apart)"}, "lowest_mixture_of_other_formulas": [{"formula": "Zn3(PO4)2·4H2O", "space_group": "P-1", "share_of_atoms": 0.463, "formation_energy_eV_per_atom": -1.624, "structure_is_by_analogy": true}, {"formula": "Zn(H2PO4)2·2H2O", "space_group": "P2_1/c", "share_of_atoms": 0.389, "formation_energy_eV_per_atom": -1.572, "structure_is_from": "the Materials Project"}, {"formula": "H2", "share_of_atoms": 0.148}], "energy_above_that_mixture_meV_per_atom": 10}, "measured": ["Measured at an unlisted temperature: a = 7.554 Å, b = 7.670 Å, c = 9.454 Å, α = 88.54°, β = 89.17° and γ = 87.10° (Ortiz-Avila et al., Inorganic Chemistry 28, 2608, 1989; COD 4344497). The relaxed volume is 2.6% smaller. In the measured cell, the relaxed fractional coordinates put every atom but H within 0.22 Å of its measured place, and every H within 0.39 Å. A measured place of H is often rough, above all where it was found with X-rays, which hardly see H and put it too near the atom that it is bonded to.", "Measured: volume 10.13 Å³/atom (diffraction)."], "notes_on_the_results": {"notes": ["Through their 6 O, Zn1 and Zn2 each share corners with 2 P. Through its 4 O, Zn3 shares corners with 4 P. Through its 3 O, each P shares corners with 3 Zn.", "The relaxed crystal is itself among the listed phases, one from the Materials Project, and the Materials Project or the COD lists a sample in its space group.", "No moments survive from a start with parallel spins.", "The band gap is indirect, from the zone-boundary point k = (0, 0.5, 0.5) to Γ. The least direct gap lies at Γ. Here k is in the reciprocal axes of the conventional cell."]}, "run_times": {"relaxation_and_ground_state": ["The learned potential PET-MAD, first guess at the structure, which DFT may not use (54 atoms): 30 s on 4 vCPUs (AMD EPYC).", "r²SCAN single point, 2 runs (54 atoms, 3×3×3 k-mesh, spin-polarised): 16 to 22 s each on 16 vCPUs (AMD EPYC).", "r²SCAN relaxation, 5 runs (54 atoms): from 19 s (12 k-points, 10 steps) to 27 s (72 k-points, 2 steps) on 16 vCPUs (AMD EPYC), summing to 2.0 min.", "r²SCAN single point with band energies, 3 runs (54 atoms, 3×3×3 k-mesh): from 13 s (bands at 15 k-points) to 32 s (bands at 79 k-points) on 16 vCPUs (AMD EPYC), summing to 60 s.", "Together these used 61 vCPU-minutes."]}}